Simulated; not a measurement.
{"formula": "Tl2Po5", "space_group": "C2/m", "property": "relaxed structure and formation energy", "method": {"name": "r²SCAN+rVV10", "program": "our DFT code", "known_error": "On compounds with a large volume per atom in our tests, it missed measured formation enthalpies by 0.06 eV per atom and volumes by 1.7% on average."}, "notes": ["A learned potential took the relaxation's first steps, and DFT finished it. No distortion of lower symmetry was looked for, except any that an order of spins or orbitals brings, so the crystal may be unstable against one.", "The values with spin–orbit coupling rest on a further run, with no atom moved. All the others leave it out. In our tests on six compounds, our DFT code and VASP differed by 0.01 eV per atom on average in the coupling's effect on the formation energy.", "The hull is built from a list of measured and predicted phases of these elements, in the same method. Most of those were relaxed by a learned potential and then loosely by DFT, which in a few left the potential's cell as it was.", "Without spin–orbit coupling, which lowers free atoms of Tl, Pb, Bi and Po, the cohesive energy is too high.", "The density takes Po's mass number as 209.", "The states at the Fermi level are averaged over about 0.1 eV.", "A label such as Po1 counts that element's sites, in the structure's order.", "Nearly all the compounds of Po from which the hull is built are copies of like elements' compounds, so a missing competing phase is likelier than usual.", "Polonium has no stable isotope, so this crystal is radioactive."], "values": {"formation_energy_eV_per_atom": -0.093, "energy_above_hull_meV_per_atom": 38, "cohesive_energy_eV_per_atom": 2.51, "band_gap_eV": 0.0, "states_at_fermi_level_per_eV_per_atom": 0.4, "unenhanced_sommerfeld_coefficient_mJ_per_K2_per_mol_of_atoms": 0.95, "density_g_per_cm3": 9.26, "volume_Å3_per_atom": 37.24, "magnetic_order": "none", "formation_energy_with_spin_orbit_eV_per_atom": -0.036, "band_gap_with_spin_orbit_eV": 0.0, "states_at_fermi_level_with_spin_orbit_per_eV_per_atom": 0.4, "dimensions_of_bonding": 3, "is_polar": false, "nearest_neighbours_Å": {"Po–Po": 3.13, "Tl–Po": 3.45}, "neighbours": {"Tl": "7 Po at 3.45 to 3.75 Å", "Po1": "4 Po at 3.16 Å and 2 Tl at 3.68 Å", "Po2": "3 Po (1 at 3.13, 1 at 3.16 and 1 at 3.21 Å) and 3 Tl (1 at 3.45, 1 at 3.60 and 1 at 3.75 Å)"}, "lowest_mixture_of_other_formulas": [{"formula": "TlPo", "space_group": "I4/mcm", "share_of_atoms": 0.571, "formation_energy_eV_per_atom": -0.211, "structure_is_by_analogy": true}, {"formula": "Po", "space_group": "P3_221", "share_of_atoms": 0.429, "formation_energy_eV_per_atom": -0.024, "lies_below_the_elements_reference": true, "structure_is_by_analogy": true}], "energy_above_that_mixture_meV_per_atom": 38}, "structure": {"cell": {"a": 11.466, "b": 8.726, "c": 5.71, "beta": 114.13}, "sites": [["Tl", "4i", 0.283, 0, 0.6163], ["Po", "2a", 0, 0, 0], ["Po", "8j", 0.1089, 0.2695, 0.7779]], "relaxed_in": "r²SCAN+rVV10", "before_relaxation": {"source": "a guess, made by putting other elements into another crystal's structure, with its cell estimated from like compounds, by learned potentials and a fit to DFT's volumes", "space_group": "C2/m", "cell": {"a": 11.47, "b": 8.902, "c": 5.75, "beta": 113.34}, "sites": [["Tl", "4i", 0.2936, 0, 0.6291], ["Po", "2a", 0, 0, 0], ["Po", "8j", 0.1117, 0.2614, 0.7717]]}}, "notes_on_the_results": {"notes": ["The formation energy is relative to hcp Tl and simple cubic Po.", "Another structure of this formula, one built by analogy with a form of Tl₂S₅, in space group P2_12_12_1, lies 17 meV per atom above the crystal.", "The relaxed crystal is itself among the listed phases, one built by analogy with a form of Tl₂Te₅.", "No moments survive from a start with parallel spins."]}, "run_times": {"relaxation_and_ground_state": ["The learned potential PET-MAD, first guess at the structure, which DFT may not use (7 atoms): 10 s on 4 vCPUs (Intel Xeon).", "Our DFT code, r²SCAN+rVV10 single point, 2 runs (7 atoms): 12 s (120 k-points, light settings) and 32 s (36 k-points, spin-polarised) on 4 vCPUs (AMD EPYC).", "Our DFT code, r²SCAN+rVV10 single point (7 atoms, 120 k-points, spin-polarised, light settings): 9 s on 16 vCPUs (AMD EPYC).", "Our DFT code, r²SCAN+rVV10 relaxation, 2 runs (7 atoms): 39 s (384 k-points, 2 steps) and 2.2 min (147 k-points, 23 steps) on 16 vCPUs.", "Our DFT code, r²SCAN+rVV10 relaxation, unconverged (7 atoms, 384 k-points, 30 steps): 6.4 min on 16 vCPUs (AMD EPYC).", "Our DFT code, r²SCAN+rVV10 single point with band energies (7 atoms, 180 k-points, bands at 259 k-points): 22 s on 16 vCPUs (AMD EPYC).", "Our DFT code, r²SCAN+rVV10 single point with density of states (7 atoms, 75 k-points, 600-point k-mesh for the density of states): 12 s on 16 vCPUs (AMD EPYC).", "Our DFT code, r²SCAN+rVV10+SOC single point with density of states (7 atoms, 75 k-points, 600-point k-mesh for the density of states): 6.0 min on 16 vCPUs (Intel Xeon).", "Together these used 4.3 vCPU-hours."]}}